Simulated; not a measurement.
{"material": "amorphous SiO₂/largely crystalline HfO₂ with an oxide layer of 75% Yb and 25% In", "family": "dipole layers between amorphous silica and largely crystalline hafnia", "design": {"dopant": "Yb", "codopant": "In", "share": 25}, "added_cations_1e14_per_cm2": {"In": 1.81, "Yb": 5.44}, "method": "Learned potentials made this structure. NEP89 quenched the two films, and PET-MAD relaxed them, and then, with every mass set to 25 u, melted the middle of the stack at 5000 K, held it at 3200 K for 4.5 ps, cooled it to 1400 K in 9 ps and then to 100 K, and relaxed it. r²SCAN in VASP at 420 eV (PAW, Γ point, dipole correction) then relaxed it for up to 12 steps, towards 0.12 eV/Å. Atoms tagged 0 stayed where the potentials put them, and those tagged 2 moved as one body. A threshold shift is the vacuum step of a blank, which is the same stack with a layer of HfO₂, less this stack's. The learned potential is poor for open 4f shells, so it melted Lu in place of Yb, and only the DFT relaxation tells the two apart. There Yb is trivalent, with its 4f electrons held in the core, so their levels are left out of the gap. Our DFT code has no PAW file of Eu, Gd or Yb with 4f in the core, so VASP calculated these cells. The undoped ones are our DFT code's.", "check_against_measurements": "This method missed its check: for six elements, differences between mean shifts were 0.32 V off, where 0.25 was allowed and predicting no change gives 0.44. That supports a large change's direction, and not its size. The other quantities are unchecked. No measured shift was compared for In. No measured shift was compared for Yb.", "limits": "There is no silicon channel, gate metal or fixed charge, and the layer was put at the interface by hand. The potentials have no explicit long-range electrostatics. PET-MAD's energies favour large dipoles more than r²SCAN's do, so it probably exaggerates differences between layers. The slab's free faces can set its gap. The melt's height is fixed by an assumed volume for each oxide, which the added thickness mostly repeats.", "note": "This is one small glass. Its step scatters from glass to glass by 0.6 to 1.2 V, depending on the layer, so only the mean of many is a prediction. A state's shares are of its weight inside VASP's PAW spheres, and another division would give other shares.", "zero_of_the_shifts": "The blank only adds HfO₂ to HfO₂, which should shift nothing, yet its vacuum step lies 0.26 ± 0.05 V from that of the stack with no layer, for an unknown cause. So the zero of these shifts is unsure by about that much, and those from the blank were mostly more negative than the measured ones. This layer's mean shift is negative from the blank and positive from the stack with no layer, so the calculation doesn't show which way it moves a threshold.", "threshold_shift_of_all_cells_V": {"mean": -0.165, "standard_error": 0.072, "cells": 125, "mean_from_the_stack_with_no_layer": 0.103}, "r2SCAN": {"vacuum_step_hafnia_less_silica_eV": -0.835, "slab_gap_eV": 2.323, "highest_filled_state_shares": {"O": 0.95, "Si": 0.0, "Hf": 0.05, "Yb": 0.0, "In": 0.0}, "lowest_empty_state_shares": {"O": 0.4, "Si": 0.02, "Hf": 0.0, "Yb": 0.05, "In": 0.53}, "threshold_shift_V": -0.267, "largest_force_left_eV_per_angstrom": 0.314, "dopants": {"In": {"effective_coordination_number": 4.41, "oxygen_bond_angstrom": 2.122, "share_of_its_oxygens_on_Si": 0.44, "share_of_its_oxygens_on_Hf": 0.44}, "Yb": {"effective_coordination_number": 4.95, "oxygen_bond_angstrom": 2.203, "share_of_its_oxygens_on_Si": 0.58, "share_of_its_oxygens_on_Hf": 0.46}}, "Si_O_Si_bridges": 40, "oxygens_on_one_Si": 16, "O_O_bonds": 0}, "structure_from_the_learned_potentials": {"cell_angstrom": [10.5, 10.5, 29.0], "elements": "O Si O Si O O Si Si O Si O Si O O O O Si O O O O Si Si O O O Si O O O O O Si O O O O Si O O O O Si O O Si Si Si O O O Si O O Si O O O O O O Si Si O O O O O Si Si Si Si O O O O O Hf O Hf O Hf O O O O Hf O O O Hf O O O Hf Hf O O O O O Hf O O O Hf O O O O O Hf Hf Hf Hf Hf Hf O O Hf O O O O Hf Hf O Hf O O Hf O Hf O O O O Hf Hf Hf O O O O O O Yb Yb O O In O O O Yb Yb Yb O O O Yb O In O", "tags": "11000111100000111010100001100110101010001001010000001100100111111111110012121112111122121221121111122122122212211212212221221212222211112212121111111111111111111111", "positions_angstrom": [[0.193, 9.643, 15.497], [6.132, 1.199, 10.456], [5.775, 4.204, 5.601], [0.482, 7.724, 6.244], [7.397, 4.171, 7.611], [2.853, 3.568, 9.956], [0.827, 8.435, 14.529], [0.391, 4.449, 13.954], [6.961, 8.794, 12.7], [7.151, 4.893, 6.164], [1.87, 5.605, 8.48], [2.647, 4.184, 8.49], [4.549, 8.046, 6.502], [10.038, 4.964, 7.476], [6.873, 2.409, 9.666], [6.446, 5.164, 10.546], [6.293, 6.582, 9.899], [0.224, 9.252, 5.7], [7.637, 7.658, 9.759], [6.677, 8.81, 7.615], [4.51, 1.442, 10.305], [1.114, 0.074, 6.153], [10.056, 5.0, 5.845], [2.691, 8.866, 8.405], [0.391, 0.531, 7.521], [8.756, 6.653, 12.037], [9.589, 5.342, 11.466], [0.072, 7.45, 7.82], [1.223, 1.496, 5.371], [10.153, 5.779, 9.976], [1.834, 1.508, 11.173], [8.544, 4.627, 5.34], [2.4, 8.928, 10.005], [0.797, 4.043, 5.364], [0.954, 9.667, 10.155], [3.434, 2.932, 5.656], [6.78, 10.252, 9.89], [5.918, 7.465, 7.133], [4.088, 4.281, 7.755], [10.306, 6.548, 5.362], [0.384, 5.137, 12.461], [8.363, 1.619, 7.706], [0.286, 5.98, 8.5], [9.98, 1.28, 9.75], [2.669, 10.062, 6.206], [5.806, 7.626, 12.459], [9.507, 0.617, 8.328], [7.537, 9.067, 8.961], [5.611, 6.534, 8.426], [2.092, 7.518, 6.192], [8.942, 9.605, 8.433], [4.738, 3.371, 6.558], [6.562, 1.463, 12.016], [9.955, 0.186, 12.026], [7.131, 2.637, 8.095], [1.788, 3.089, 7.618], [0.34, 8.804, 18.182], [5.706, 2.26, 7.329], [6.842, 6.506, 6.196], [4.421, 8.281, 13.098], [3.369, 9.714, 11.121], [0.519, 0.6, 10.809], [3.025, 8.576, 12.28], [5.381, 7.498, 10.906], [3.9, 3.07, 12.272], [2.36, 7.62, 11.064], [5.558, 5.555, 19.911], [1.948, 8.946, 13.432], [0.816, 9.781, 17.021], [3.283, 2.36, 10.952], [1.808, 2.898, 5.98], [3.081, 8.616, 6.84], [5.514, 9.71, 15.759], [2.12, 8.894, 23.656], [9.468, 2.541, 19.243], [5.621, 8.892, 23.652], [2.062, 5.107, 20.017], [3.923, 0.302, 16.211], [7.473, 4.443, 18.053], [3.872, 2.494, 23.218], [3.169, 5.285, 17.551], [7.572, 9.302, 19.527], [2.43, 7.774, 19.776], [1.754, 2.515, 19.318], [3.874, 3.964, 21.827], [7.373, 3.963, 21.836], [1.439, 5.515, 16.475], [2.13, 6.451, 23.6], [7.544, 0.231, 18.127], [0.37, 3.967, 21.839], [7.37, 2.49, 23.222], [8.67, 4.007, 11.617], [2.027, 10.383, 19.992], [9.12, 6.45, 23.607], [3.686, 6.205, 19.26], [0.379, 4.139, 19.095], [9.236, 10.36, 20.081], [6.828, 6.057, 15.891], [10.001, 8.054, 13.711], [2.124, 3.642, 23.648], [7.375, 1.238, 21.636], [0.353, 7.425, 19.65], [3.879, 6.492, 21.642], [0.363, 1.241, 21.641], [9.259, 5.128, 20.037], [5.624, 5.081, 22.124], [0.368, 9.212, 21.842], [7.374, 6.49, 21.645], [4.091, 0.52, 18.289], [3.869, 9.212, 21.835], [9.119, 3.641, 23.656], [6.852, 4.063, 15.789], [0.32, 0.987, 19.486], [3.872, 7.743, 23.228], [3.663, 2.436, 18.541], [0.37, 7.746, 23.235], [9.121, 5.082, 22.132], [0.086, 0.675, 17.445], [5.622, 1.198, 23.588], [7.371, 7.742, 23.232], [3.87, 1.237, 21.636], [7.038, 7.671, 18.419], [7.373, 9.21, 21.838], [5.622, 6.448, 23.601], [3.746, 9.356, 19.442], [0.369, 2.494, 23.226], [5.532, 2.736, 19.011], [5.622, 10.326, 22.119], [0.373, 6.493, 21.65], [9.119, 8.893, 23.66], [2.119, 10.329, 22.125], [5.618, 3.64, 23.649], [7.504, 5.987, 19.415], [5.247, 3.861, 14.687], [5.643, 9.713, 20.074], [0.658, 3.854, 17.2], [2.119, 1.202, 23.593], [9.119, 10.33, 22.126], [7.464, 2.416, 18.546], [2.124, 5.083, 22.126], [2.395, 9.731, 16.756], [9.117, 1.199, 23.599], [1.908, 4.547, 14.638], [8.896, 7.733, 19.917], [10.009, 5.375, 14.993], [0.058, 2.878, 13.829], [6.291, 4.233, 12.43], [3.429, 3.01, 14.376], [7.909, 0.751, 14.275], [4.405, 7.892, 18.174], [6.138, 7.895, 16.605], [6.277, 6.283, 13.183], [7.466, 2.267, 16.584], [1.425, 7.338, 15.511], [8.356, 6.718, 14.448], [8.509, 0.054, 16.156], [8.822, 2.202, 12.952], [7.758, 3.862, 14.053], [0.408, 6.123, 18.195], [3.533, 2.312, 16.564], [6.036, 0.061, 13.704], [7.978, 8.525, 15.669], [9.032, 8.752, 12.045], [4.098, 0.924, 14.315]]}, "structure_after_r2SCAN": {"cell_angstrom": [10.5, 10.5, 29.0], "elements": "O Si O Si O O Si Si O Si O Si O O O O Si O O O O Si Si O O O Si O O O O O Si O O O O Si O O O O Si O O Si Si Si O O O Si O O Si O O O O O O Si Si O O O O O Si Si Si Si O O O O O Hf O Hf O Hf O O O O Hf O O O Hf O O O Hf Hf O O O O O Hf O O O Hf O O O O O Hf Hf Hf Hf Hf Hf O O Hf O O O O Hf Hf O Hf O O Hf O Hf O O O O Hf Hf Hf O O O O O O Yb Yb O O In O O O Yb Yb Yb O O O Yb O In O", "tags": "11000111100000111010100001100110101010001001010000001100100111111111110012121112111122121221121111122122122212211212212221221212222211112212121111111111111111111111", "positions_angstrom": [[0.38, 9.479, 15.305], [6.151, 1.209, 10.446], [5.775, 4.204, 5.601], [0.482, 7.724, 6.244], [7.397, 4.171, 7.611], [2.86, 3.551, 9.95], [1.064, 8.27, 14.384], [0.678, 4.321, 13.909], [7.105, 8.757, 12.551], [7.151, 4.893, 6.164], [1.87, 5.605, 8.48], [2.647, 4.184, 8.49], [4.549, 8.046, 6.502], [10.038, 4.964, 7.476], [6.895, 2.418, 9.659], [6.592, 5.123, 10.496], [6.365, 6.536, 9.865], [0.224, 9.252, 5.7], [7.672, 7.636, 9.719], [6.677, 8.81, 7.615], [4.539, 1.454, 10.281], [1.114, 0.074, 6.153], [10.056, 5.0, 5.845], [2.691, 8.866, 8.405], [0.391, 0.531, 7.521], [8.82, 6.483, 12.052], [9.711, 5.233, 11.452], [0.072, 7.45, 7.82], [1.223, 1.496, 5.371], [10.202, 5.753, 9.975], [1.857, 1.418, 11.053], [8.544, 4.627, 5.34], [2.464, 8.869, 10.001], [0.797, 4.043, 5.364], [0.985, 9.538, 10.168], [3.434, 2.932, 5.656], [6.768, 10.255, 9.869], [5.918, 7.465, 7.133], [4.088, 4.281, 7.755], [10.306, 6.548, 5.362], [0.516, 5.028, 12.426], [8.363, 1.619, 7.706], [0.286, 5.98, 8.5], [9.993, 1.206, 9.769], [2.669, 10.062, 6.206], [5.966, 7.564, 12.433], [9.507, 0.617, 8.328], [7.537, 9.067, 8.961], [5.611, 6.534, 8.426], [2.092, 7.518, 6.192], [8.942, 9.605, 8.433], [4.738, 3.371, 6.558], [6.633, 1.481, 11.985], [10.046, 0.1, 12.023], [7.131, 2.637, 8.095], [1.788, 3.089, 7.618], [0.825, 8.622, 17.895], [5.706, 2.26, 7.329], [6.842, 6.506, 6.196], [4.612, 8.294, 13.063], [3.475, 9.686, 11.049], [0.563, 0.491, 10.776], [3.225, 8.533, 12.214], [5.452, 7.397, 10.909], [3.771, 2.922, 12.322], [2.535, 7.55, 11.028], [5.982, 5.249, 19.647], [2.132, 8.908, 13.329], [1.156, 9.676, 16.741], [3.269, 2.316, 10.934], [1.808, 2.898, 5.98], [3.081, 8.616, 6.84], [5.967, 9.672, 15.706], [2.569, 8.531, 23.417], [9.896, 2.232, 19.1], [6.07, 8.529, 23.413], [2.686, 4.625, 19.769], [4.363, 0.232, 16.208], [7.857, 4.106, 17.863], [4.32, 2.131, 22.979], [3.541, 5.279, 17.213], [8.005, 8.97, 19.332], [2.89, 7.413, 19.623], [2.143, 2.169, 19.182], [4.322, 3.601, 21.588], [7.822, 3.6, 21.597], [1.713, 5.434, 16.393], [2.578, 6.088, 23.362], [7.993, -0.049, 18.005], [0.819, 3.604, 21.601], [7.819, 2.127, 22.984], [8.817, 3.871, 11.544], [2.401, 9.978, 19.8], [9.569, 6.087, 23.369], [4.105, 5.891, 19.001], [0.824, 3.883, 18.99], [9.74, 9.941, 19.864], [7.078, 5.794, 15.855], [10.276, 7.782, 13.568], [2.573, 3.28, 23.409], [7.824, 0.874, 21.398], [0.796, 7.444, 19.508], [4.328, 6.129, 21.403], [0.812, 0.878, 21.403], [9.602, 4.728, 19.836], [6.072, 4.718, 21.885], [0.817, 8.849, 21.603], [7.823, 6.127, 21.406], [4.439, 0.196, 18.275], [4.318, 8.849, 21.596], [9.568, 3.278, 23.417], [7.122, 3.815, 15.732], [0.724, 0.704, 19.267], [4.321, 7.38, 22.99], [4.157, 2.073, 18.744], [0.819, 7.382, 22.997], [9.57, 4.719, 21.893], [0.397, 0.513, 17.246], [6.071, 0.835, 23.349], [7.82, 7.379, 22.993], [4.319, 0.874, 21.397], [7.472, 7.39, 18.215], [7.822, 8.846, 21.599], [6.071, 6.085, 23.363], [4.183, 9.006, 19.337], [0.818, 2.131, 22.987], [6.063, 2.331, 19.109], [6.071, 9.963, 21.88], [0.822, 6.13, 21.411], [9.568, 8.53, 23.421], [2.568, 9.966, 21.886], [6.067, 3.277, 23.41], [7.934, 5.685, 19.192], [5.618, 3.649, 14.456], [6.094, 9.378, 19.87], [1.065, 3.694, 17.103], [2.568, 0.839, 23.354], [9.568, 9.967, 21.887], [7.908, 2.107, 18.413], [2.573, 4.72, 21.887], [2.71, 9.754, 16.383], [9.566, 0.836, 23.36], [2.198, 4.444, 14.548], [9.327, 7.38, 19.707], [10.357, 5.232, 15.014], [0.31, 2.758, 13.753], [6.642, 4.207, 12.396], [3.717, 2.91, 14.42], [8.146, 0.608, 14.101], [4.807, 7.684, 17.963], [6.409, 7.69, 16.459], [6.422, 6.236, 13.184], [7.695, 1.967, 16.444], [1.721, 7.232, 15.389], [8.64, 6.402, 14.402], [8.718, -0.203, 15.95], [9.081, 2.101, 12.907], [8.134, 3.897, 14.045], [0.891, 5.938, 18.252], [4.131, 2.204, 16.746], [6.239, 0.003, 13.595], [8.224, 8.264, 15.442], [9.18, 8.626, 12.092], [4.407, 0.875, 14.338]]}, "run_times": ["melt and quench of 2 cells with the learned potential PET-MAD, 64 runs (164 atoms): 4,088 to 6,541 s each on 4 vCPUs (AMD EPYC).", "r²SCAN relaxation in VASP, 127 runs (164 atoms): 902 to 9,894 s each on 16 vCPUs (AMD EPYC, Intel Xeon).", "HSE06 single point in VASP, 4 runs (164 atoms): 1,234 to 2,274 s each on 16 vCPUs (AMD EPYC).", "r²SCAN relaxation in VASP, with no result as it passed its time limit: 24,004 s on 16 vCPUs (AMD EPYC)."]}